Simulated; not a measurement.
{"formula": "Fr3InAs2", "space_group": "Ibam", "property": "electric field gradients and quadrupole couplings", "method": {"name": "r²SCAN+rVV10", "program": "dft", "known_error": "In our tests on 74 crystals, 83 quadrupole couplings of various elements lay typically 10% from the measured ones, and within 25% four times in five, though small ones can be far off."}, "notes": ["The gradients are for atoms at rest. Vzz is the tensor's principal value of largest size. A coupling is the size of eQVzz/h, for the isotope's tabulated quadrupole moment Q (Stone, IAEA, INDC(NDS)-0833, 2021). A site's number counts its element's sites in the structure's order.", "Spin–orbit coupling is left out, which can move the gradients at and beside In. In our tests it moved some heavy elements' by next to nothing, and Bi's in Bi₂Se₃ by over half.", "We haven't compared a gradient at Fr1 and Fr2 with measurement, so the known error doesn't cover it.", "The remaining notes are on the crystal's structure and ground state.", "Nearly all the compounds of Fr from which the hull is built are copies of like elements' compounds, so a missing competing phase is likelier than usual."], "caution": "The crystal's structure or ground state is in some doubt; see the notes after the results.", "structure": {"cell": {"a": 8.557, "b": 15.974, "c": 7.303}, "sites": [["Fr", "4a", 0, 0, 0.25], ["Fr", "8j", 0.2174, 0.3223, 0], ["In", "4b", 0.5, 0, 0.25], ["As", "8j", 0.1709, 0.59, 0]], "relaxed_in": "r²SCAN+rVV10", "starting_structure": "a guess, made by putting other elements into another crystal's structure, with its cell estimated from like compounds, by learned potentials and a fit to DFT's volumes"}, "values": {"sites": {"Fr1": {"Vzz_1e21_V_per_m2": -36.2, "asymmetry": 0.36}, "Fr2": {"Vzz_1e21_V_per_m2": -25.5, "asymmetry": 0.69}, "In": {"Vzz_1e21_V_per_m2": -1.75, "asymmetry": 0.5, "isotope": "115In", "quadrupole_coupling_size_MHz": 32.7, "highest_NQR_line_MHz": 5.34}, "As": {"Vzz_1e21_V_per_m2": -16.0, "asymmetry": 0.23, "Vzz_axis": "at 88° to its shortest bond (to In)", "isotope": "75As", "quadrupole_coupling_size_MHz": 120, "highest_NQR_line_MHz": 60.5}}}, "ground_state": {"method": "r²SCAN+rVV10", "program": "dft", "energy_above_hull_meV_per_atom": 4, "magnetic_order": "none"}, "notes_on_the_results": {"notes": ["By Löwdin's projections, As's p orbital along the axis of Vzz holds 1.66 electrons, and the two across it 1.32 each on average. These counts move charge from anions to cations, so they compare only between sites with like neighbours, and to about 0.03 electron. In our tests such counts followed large changes of a gradient, but not always those of about 10%.", "The remaining notes are on the crystal's structure and ground state.", "In r²SCAN+rVV10, a gap as narrow as this crystal's is often half the real one, or less."]}, "run_times": {"this_property": ["r²SCAN+rVV10 single point with electric field gradients (12 atoms, 75 k-points): 94 s on 4 vCPUs (Intel Xeon).", "r²SCAN+rVV10 single point (12 atoms, 75 k-points): 95 s on 4 vCPUs (Intel Xeon).", "Together these used 13 vCPU-minutes."]}}